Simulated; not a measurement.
{"formula": "AgBi2Se3Cl", "space_group": "P2_1/m", "property": "point defect", "of": {"defect": "Sr on Ag's site"}, "method": {"name": "HSE06 supercell at one k-point, with the atoms held where r²SCAN+rVV10 left them after a search in PBEsol, and corrected for its size", "program": "VASP 6.6.1, with our DFT code for the band gap and the permittivities, and pydefect 0.10.1 for the correction"}, "notes": ["Charges from +1 to −1 were calculated, in a supercell of 56 atoms whose images lie 11.5 Å apart. There, at one mean-value k-point, away from Γ, VASP relaxed ten defect structures with PBEsol, and then, with r²SCAN+rVV10, the best at each charge that the defect held. A relaxation stops, often at its first step in the second functional, once it is predicted to gain under 4 meV more in the first or 8 meV in the second, and that gain is counted. One that runs out of steps may have up to 50 meV left. The size correction (after Kumagai and Oba) uses a static permittivity of 21 to 115 by axis.", "Only the nearest neighbours are listed, so longer bonds may be left out.", "A shallow level's depth isn't the hybrid's own, since the model takes its mass and permittivity from the study in r²SCAN.", "The remaining notes are on the crystal's structure and ground state.", "r²SCAN+rVV10 puts Cu's and Ag's filled d levels too high, so such a compound's gap is typically 0.6 to 1.1 eV too narrow, and can close.", "With spin–orbit coupling a gap in r²SCAN+rVV10 is usually too narrow, so it needn't be nearer the real one than the gap without."], "caution": "Some of these results are doubtful; see the notes after them.", "structure": {"cell": {"a": 8.025, "b": 4.105, "c": 11.145, "beta": 104.13}, "sites": [["Ag", "2e", 0.0488, 0.25, 0.4136], ["Bi", "2e", 0.1912, 0.25, 0.9329], ["Bi", "2e", 0.5334, 0.25, 0.3425], ["Se", "2e", 0.0458, 0.25, 0.151], ["Se", "2e", 0.2024, 0.25, 0.6649], ["Se", "2e", 0.69, 0.25, 0.5884], ["Cl", "2e", 0.5948, 0.25, 0.9021]], "relaxed_in": "r²SCAN+rVV10", "starting_structure": "a measured one from the Crystallography Open Database"}, "values": {"host_band_gap_eV": 1.1, "stable_charges": [1, 0], "transition_levels": [{"charges": "+1/0", "above_valence_band_eV": 1.1, "below_conduction_band_eV": 0.0, "kind": "shallow donor"}]}, "ground_state": {"method": "r²SCAN+rVV10", "program": "our DFT code", "energy_above_hull_meV_per_atom": 0, "magnetic_order": "none"}, "notes_on_the_results": {"notes": ["VASP then ran HSE06 on two of the defect's structures and on the perfect cell, with the atoms held. Those are the states that were stable in r²SCAN or might become so, and the hybrid hasn't tested any other charge. The valence-band top is the perfect cell's highest level, moved by r²SCAN's step from its k-point to the true top, and the gap of 1.1 eV is HSE06's by our DFT code. These values leave out spin–orbit coupling, which narrows the ground state's gap by 0.23 eV.", "As the Fermi level rises through the gap, the defect's charge goes from +1 to 0. (+1/0) is shallow: no deeper state of its electron was found, and a hydrogen-like model with a calculated band mass of 0.29 free-electron masses binds it by under 0.01 eV. No negative state was found to be stable in the gap.", "Counting from the valence-band top, the study from r²SCAN+rVV10's energies, in the same gap, has (+1/0) shallow, under 0.01 eV from the conduction-band bottom by a hydrogen-like model.", "At a charge of +1, it has 6 Se at 2.96 to 3.04 Å and 2 Ag at 3.37 Å, where Ag had 6 Se at 2.77 to 2.94 Å and 2 Ag at 3.05 Å.", "In HSE06 some of the charge is in a band at a charge of 0, so that state is left out.", "At a charge of −1 the extra electrons spread widely from each of the search's usual starting structures that settled in PBEsol, whose conduction band lies too low. So four distorted starting structures were relaxed again at a k-point where that band lies 0.26 eV higher. The lowest structure that kept those electrons localised wasn't the best at that charge back at the usual k-point. A DX centre isn't ruled out.", "These further numbers aren't settled. A state at a charge of 0 isn't counted, since some of the charge is in a band. If it is counted, then by HSE06's own states, at +1 and 0, (+1/0) lies 0.55 eV inside the conduction band. The energy of so spread an electron depends on the cell. At its one k-point, the perfect crystal's lowest empty level lies 0.67 eV above the conduction-band bottom, and the electron gains up to 0.09 eV by exchange with itself."], "on_the_method": {"known_error": "Twenty donors' levels were 0.13 eV from measured ones on average, but the eight deeper than 0.1 eV were 0.3 off and the worst 1.2."}}, "run_times": {"this_property": ["Our DFT code, r²SCAN single point (14 atoms, 30 k-points): 15 s on 4 vCPUs (AMD EPYC).", "Our DFT code, r²SCAN single point (14 atoms, 120 k-points): 10 s on 16 vCPUs (AMD EPYC).", "Our DFT code, r²SCAN single point with band energies, 2 runs (14 atoms, 70 k-points): 16 s (bands at 79 k-points) and 20 s (bands at 134 k-points) on 16 vCPUs (AMD EPYC).", "Our DFT code, r²SCAN single point with band energies, 3 runs (14 atoms, 70 k-points): from 20 s (bands at 5 k-points) to 22 s (bands at 10 k-points) on 4 vCPUs (AMD EPYC), summing to 63 s.", "Our DFT code, HSE06 single point with band energies (14 atoms, 48 k-points, bands at 6 k-points): 5.1 min on 16 vCPUs (AMD EPYC).", "Our DFT code, HSE06 single point (14 atoms, 48 k-points): 3.6 min on 16 vCPUs (AMD EPYC).", "Our DFT code, r²SCAN single point with band energies (14 atoms, 70 k-points, bands at 4 k-points): 19 s on 4 vCPUs (AMD EPYC).", "Our DFT code, r²SCAN DFPT Γ-point phonons, permittivity and Born charges with their ground state (14 atoms, 70 k-points, 270-point k-mesh for the density and further k-points of its own for the field's response): 5.3 min on 16 vCPUs (AMD EPYC).", "Our DFT code, r²SCAN DFPT Γ-point phonons with their ground state (14 atoms, 240 k-points): 2.6 min on 16 vCPUs (AMD EPYC).", "pydefect, finite-size charge corrections, 11 runs: 2 to 4 s each on 4 vCPUs, summing to 34 s.", "Its runs, timed or not, include those on the perfect crystal, and the semilocal search for the defect's structures."]}}